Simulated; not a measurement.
{"formula": "TmHg", "space_group": "Pm-3m", "property": "plasma frequency and Fermi velocity", "method": {"name": "r²SCAN", "program": "Our DFT code and BoltzTraP2 26.3.1", "known_error": "In our tests on 28 metals, its plasma frequencies missed the measured ones by 13% in the median and were mostly too high, most of all in the magnets Fe and FeSn, at 1.7 and 2.6 times the measured."}, "notes": ["BoltzTraP2 interpolated the bands from 168 irreducible k-points. The sums over the Fermi surface are at 300 K, without spin–orbit coupling. The plasma frequency is Drude's, unscreened. All electrons are taken to have one mean free path λ, which isn't calculated. Correlations that make electrons heavier are left out.", "The remaining notes are on the crystal's structure and ground state.", "Tm is calculated as trivalent, with its 4f electrons held in the core, so their moment and levels are left out. Its PAW file is pslibrary's, regenerated with an added f projector that was set by agreement with VASP.", "The ground state's values with spin–orbit coupling are our DFT code's without it, plus the changes that VASP finds in r²SCAN, since our DFT code can't add it with our PAW files that hold 4f electrons in the core."], "structure": {"cell": {"a": 3.639}, "sites": [["Tm", "1a", 0, 0, 0], ["Hg", "1b", 0.5, 0.5, 0.5]], "relaxed_in": "r²SCAN", "starting_structure": "a measured one from the Crystallography Open Database"}, "values": {"plasma_frequency_eV": 5.28, "rms_fermi_velocity_1e5_m_per_s": 6.72, "resistivity_times_mean_free_path_1e-16_ohm_m2": 12.3}, "ground_state": {"method": "r²SCAN", "program": "our DFT code", "energy_above_hull_meV_per_atom": 0, "magnetic_order_without_4f_moments": "none"}, "run_times": {"this_property": ["Our DFT code, r²SCAN single point with band energies, 3 runs (2 atoms, 11×11×11 k-mesh): from 5 s (bands at 168 k-points) to 6 s (bands at 70 k-points) on 4 vCPUs (AMD EPYC), summing to 16 s.", "BoltzTraP2, band interpolation and Boltzmann transport, 2 runs (2 atoms, 3 bands): 7 s (70 irreducible k-points) and 7 s (168 irreducible k-points) on 4 vCPUs (AMD EPYC).", "Together these used 2.0 vCPU-minutes."]}}